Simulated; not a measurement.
{"formula": "Mo2TeSe3", "space_group": "P-6m2", "property": "band gap under pressure", "method": {"name": "r²SCAN+rVV10, from cells of slightly less and more volume with the shape and atoms relaxed, at 0 K", "program": "dft", "known_error": "In our tests of r²SCAN on nine mostly stiff crystals without moments, the gap's dE/d ln V was on average 1.0 eV from the measured one and its dE/dP 7 meV per GPa, though a soft crystal's error per GPa can be many times that."}, "notes": ["Its molecules, chains or layers are only weakly bound to one another, so the modulus, and any slope per GPa, is rough.", "The slopes leave out spin–orbit coupling, which can change them.", "The remaining notes are on the crystal's structure and ground state.", "Without spin–orbit coupling, a narrow gap in r²SCAN+rVV10 of a compound of Sb, Te, Hg or Tl can be too wide as well as too narrow."], "caution": "Some of these results are doubtful; see the notes after them.", "values": {"gap_slope_with_pressure_meV_per_GPa": 20.4, "gap_slope_with_log_volume_eV": -0.77, "least_direct_gap_slope_with_log_volume_eV": -1.95, "hydrostatic_bulk_modulus_GPa": 37.5}, "structure": {"cell": {"a": 3.361, "c": 26.754}, "sites": [["Mo", "1a", 0, 0, 0], ["Mo", "1b", 0, 0, 0.5], ["Mo", "2h", "1/3", "2/3", 0.2428], ["Te", "2h", "1/3", "2/3", 0.4303], ["Se", "2g", 0, 0, 0.1815], ["Se", "2g", 0, 0, 0.3041], ["Se", "2h", "1/3", "2/3", 0.0613]], "relaxed_in": "r²SCAN+rVV10", "starting_structure": "a calculated one from the Alexandria database"}, "ground_state": {"method": "r²SCAN+rVV10", "program": "dft", "energy_above_hull_meV_per_atom": 23, "band_gap_eV": 0.64, "band_gap_with_spin_orbit_eV": 0.63, "magnetic_order": "none"}, "notes_on_the_results": {"notes": ["With 2% less and more volume (steps of 0.02 in ln V), and the shape and atoms relaxed, the pressure changes by +0.85 and −0.65 GPa, which is a bulk modulus of 37.5 GPa. Each 1% of volume changes a by 0.13% and c by 0.74%.", "The r²SCAN+rVV10 gap changes by +16 meV when squeezed and by −14 meV when stretched, so dE/d ln V is −0.77 eV and dE/dP is 20.4 meV per GPa.", "The least direct gap changes by +39 meV when squeezed and by −39 meV when stretched, so its dE/d ln V is −1.95 eV and its dE/dP is 52.0 meV per GPa.", "A slope of under 1 eV in the volume is within the method's error, so even its sign is unsure."]}, "run_times": {"this_property": ["r²SCAN+rVV10 relaxation in a fixed cell, 5 runs (12 atoms, 242 k-points): from 11 s (2 steps) to 24 s (4 steps) on 16 vCPUs (AMD EPYC), summing to 85 s.", "r²SCAN+rVV10 single point with band energies, 3 runs (12 atoms, 162 k-points, bands at 33 k-points): 10 to 14 s each on 16 vCPUs (AMD EPYC), summing to 35 s.", "Together these used 32 vCPU-minutes."]}}